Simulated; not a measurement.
{"formula": "Hf4AuAlN2", "space_group": "P-6m2", "property": "Bader charges", "method": {"name": "r²SCAN, with Bader's analysis of the density", "program": "our DFT code", "known_error": "In our tests on over 100 crystals, our DFT code's and VASP's mean charges of an element differed by 0.01 e in the median, and by about 0.3 e at most, in perchlorates, where our DFT code's match a calculation with all the electrons."}, "notes": ["Sites are numbered by element in the order of the structure's list, and are given only where an element's atoms differ by 0.05 e or more.", "A Bader charge is not an oxidation state: in a salt it's usually smaller, and in an alloy it also counts how the atoms share the space.", "Our own script averages the atoms' charges, and gives any maximum of the density on a bond between two like atoms of a non-metal or metalloid to those atoms.", "Electrons between the atoms, as in an electride, count as an atom's unless the density has a maximum there.", "The values leave out spin–orbit coupling."], "structure": {"cell": {"a": 3.219, "c": 14.042}, "sites": [["Hf", "2g", 0, 0, 0.3383], ["Hf", "2h", "1/3", "2/3", 0.1589], ["Au", "1a", 0, 0, 0], ["Al", "1d", "1/3", "2/3", 0.5], ["N", "2i", "2/3", "1/3", 0.2463]], "relaxed_in": "r²SCAN", "starting_structure": "a calculated one from the Open Quantum Materials Database"}, "values": {"mean_charges_e": {"Hf": 1.59, "Au": -1.51, "Al": -0.87, "N": -2.0}, "charges_of_unlike_sites_e": {"Hf1": 1.38, "Hf2": 1.8}, "mean_basin_volumes_Å3": {"Hf": 13.8, "Au": 24.9, "Al": 22.2, "N": 11.9}}, "ground_state": {"method": "r²SCAN", "program": "our DFT code", "energy_above_hull_meV_per_atom": 72, "magnetic_order": "none"}, "run_times": {"this_property": ["Our DFT code, r²SCAN single point with Bader charges (8 atoms, 900 k-points): 52 s on 4 vCPUs (AMD EPYC)."]}}